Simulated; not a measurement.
{"series": "Guests in place of Al at the coincidence interface of Al3Sc(111) with Ta-terminated WC-type TaN(0001)", "what_changes": "the guest", "about": "These values are gathered from the members' own records, and the series may have further members that aren't given here. A pair of members is compared in the methods that have both. The methods disagree on it if two put it in opposite orders, each by more than any stated margin, and it's otherwise too close to tell if one is within that margin. Signs are counted likewise. A percentage is null where the mean size is within the margin. Agreement between methods doesn't show that they're right.", "quantities": [{"quantity": "segregation energy, in eV: the guest's lowest form at the interface less its lowest in the bulk, so negative where it's bound", "methods_and_checks": [{"for": ["Si in place of Al", "P in place of Al", "S in place of Al", "Cl in place of Al", "Sc in place of Al", "Ti in place of Al", "Cu in place of Al", "W in place of Al"], "about": "r²SCAN relaxations, from a learned potential's search, with the other methods as single points on those structures, scaled to their own lattices. They're at 0 K, with one guest in a small periodic cell. A guest is kept to its named sort of site, in the bulk too, though it may prefer another. In our tests on 6 cases at interfaces, twice the area moved the lowest segregation energy by 0.04 eV on average (8% of the mean size, and at most 0.11 eV), and the change in the work of separation by 0.07 eV on average (8% of the mean size, and at most 0.18 eV). Harder searches on other potentials found a form over 0.05 eV lower, in the bulk or at the interface, in none of 20 random cases, and on the faces in 4 of 20. None of those tests had a compound wire or SiO2. Too few measurements could be compared to pass or fail our segregation energies at interfaces. Against the only one, a loosely measured enthalpy at Al's interface with Al₂O₃, r²SCAN bound the guest too weakly, by 57% of the measured size."}, {"for": ["Mn in place of Al", "Co in place of Al"], "about": "r²SCAN relaxations, from a learned potential's search, with the other methods as single points on those structures, scaled to their own lattices. They're at 0 K, with one guest in a small periodic cell. A guest is kept to its named sort of site, in the bulk too, though it may prefer another. In our tests on 6 cases at interfaces, twice the area moved the lowest segregation energy by 0.04 eV on average (8% of the mean size, and at most 0.11 eV), and the change in the work of separation by 0.07 eV on average (8% of the mean size, and at most 0.18 eV). Harder searches on other potentials found a form over 0.05 eV lower, in the bulk or at the interface, in none of 20 random cases, and on the faces in 4 of 20. None of those tests had a compound wire or SiO2. Too few measurements could be compared to pass or fail our segregation energies at interfaces. Against the only one, a loosely measured enthalpy at Al's interface with Al₂O₃, r²SCAN bound the guest too weakly, by 57% of the measured size."}], "members": [{"member": "Si in place of Al", "r²SCAN": -0.33, "PBEsol": -0.3, "RPBE": -0.28}, {"member": "P in place of Al", "r²SCAN": -0.44, "PBEsol": -0.39, "RPBE": -0.35}, {"member": "S in place of Al", "r²SCAN": -0.33, "PBEsol": -0.3, "RPBE": -0.25}, {"member": "Cl in place of Al", "r²SCAN": -0.42, "PBEsol": -0.32, "RPBE": -0.31}, {"member": "Sc in place of Al", "r²SCAN": 0.13, "PBEsol": 0.12, "RPBE": 0.16}, {"member": "Ti in place of Al", "r²SCAN": 0.08, "PBEsol": -0.12, "RPBE": -0.01}, {"member": "Mn in place of Al", "r²SCAN": 0.29, "PBEsol": 0.39, "RPBE": 0.36}, {"member": "Co in place of Al", "r²SCAN": 0.35, "PBEsol": 0.47, "RPBE": 0.44}, {"member": "Cu in place of Al", "r²SCAN": 0.29, "PBEsol": 0.29, "RPBE": 0.29}, {"member": "W in place of Al", "r²SCAN": 0.03, "PBEsol": -0.03, "RPBE": 0.07}], "agreement": {"margin": 0.05, "PBEsol against r²SCAN": {"on_each_member's_sign": {"agree": 8, "disagree": 1, "too_close_to_tell": 1}, "on_each_pair's_order": {"agree": 38, "disagree": 0, "too_close_to_tell": 7}, "mean_difference": 0.016, "mean_absolute_difference_as_percent_of_the_mean_size": 26.0, "mean_absolute_difference_in_changes_between_members_as_percent_of_their_mean_size": 28.3}, "RPBE against r²SCAN": {"on_each_member's_sign": {"agree": 8, "disagree": 0, "too_close_to_tell": 2}, "on_each_pair's_order": {"agree": 39, "disagree": 0, "too_close_to_tell": 6}, "mean_difference": 0.047, "mean_absolute_difference_as_percent_of_the_mean_size": 24.2, "mean_absolute_difference_in_changes_between_members_as_percent_of_their_mean_size": 17.3}}}, {"quantity": "change in the ideal work of separation, in eV for each guest, when the interface is parted into two free faces, with the guest on the face of the wire", "methods_and_checks": [{"for": ["Si in place of Al", "P in place of Al", "S in place of Al", "Cl in place of Al", "Sc in place of Al", "Ti in place of Al", "Cu in place of Al", "W in place of Al"], "about": "r²SCAN relaxations, from a learned potential's search, with the other methods as single points on those structures, scaled to their own lattices. They're at 0 K, with one guest in a small periodic cell. A guest is kept to its named sort of site, in the bulk too, though it may prefer another. In our tests on 6 cases at interfaces, twice the area moved the lowest segregation energy by 0.04 eV on average (8% of the mean size, and at most 0.11 eV), and the change in the work of separation by 0.07 eV on average (8% of the mean size, and at most 0.18 eV). Harder searches on other potentials found a form over 0.05 eV lower, in the bulk or at the interface, in none of 20 random cases, and on the faces in 4 of 20. None of those tests had a compound wire or SiO2. This sort missed its lab check, of the sign of a guest's effect on adhesion. With the guest in the lowest form that counted on either face, r²SCAN (in some cases r²SCAN+rVV10) had the right sign in 12 of 13 cases where it lowers a measured adhesion, and in 6 of 11 where it raises one (3 of 11 before we found values on oxides' faces unsound, and stopped counting them). With the guest kept on the wire's face those were 9 of 13 and 9 of 11. Most of the measurements are loose, and a bare face can be far more reactive than a real one."}, {"for": ["Mn in place of Al"], "about": "r²SCAN relaxations, from a learned potential's search, with the other methods as single points on those structures, scaled to their own lattices. They're at 0 K, with one guest in a small periodic cell. A guest is kept to its named sort of site, in the bulk too, though it may prefer another. In our tests on 6 cases at interfaces, twice the area moved the lowest segregation energy by 0.04 eV on average (8% of the mean size, and at most 0.11 eV), and the change in the work of separation by 0.07 eV on average (8% of the mean size, and at most 0.18 eV). Harder searches on other potentials found a form over 0.05 eV lower, in the bulk or at the interface, in none of 20 random cases, and on the faces in 4 of 20. None of those tests had a compound wire or SiO2. This sort missed its lab check, of the sign of a guest's effect on adhesion. With the guest in the lowest form that counted on either face, r²SCAN (in some cases r²SCAN+rVV10) had the right sign in 12 of 13 cases where it lowers a measured adhesion, and in 6 of 11 where it raises one (3 of 11 before we found values on oxides' faces unsound, and stopped counting them). With the guest kept on the wire's face those were 9 of 13 and 9 of 11. Most of the measurements are loose, and a bare face can be far more reactive than a real one."}], "members": [{"member": "Si in place of Al", "note": "In r²SCAN, on the faces, the cell without the guest is magnetic, which may be an artefact. The clean Al3Sc parts more easily within itself, so this isn't where the joint would break, and its own atoms may also gain by staying on the other face.", "r²SCAN": -0.23, "PBEsol": -0.18, "RPBE": -0.21}, {"member": "P in place of Al", "note": "In r²SCAN, on the faces, the cell without the guest is magnetic, which may be an artefact. The clean Al3Sc parts more easily within itself, so this isn't where the joint would break, and its own atoms may also gain by staying on the other face.", "r²SCAN": -0.8, "PBEsol": -0.7, "RPBE": -0.74}, {"member": "S in place of Al", "note": "In r²SCAN, on the faces, the cell without the guest is magnetic, which may be an artefact. The clean Al3Sc parts more easily within itself, so this isn't where the joint would break, and its own atoms may also gain by staying on the other face.", "r²SCAN": -1.83, "PBEsol": -1.36, "RPBE": -1.71}, {"member": "Cl in place of Al", "note": "In r²SCAN, on the faces, the cell without the guest is magnetic, which may be an artefact. The clean Al3Sc parts more easily within itself, so this isn't where the joint would break, and its own atoms may also gain by staying on the other face.", "r²SCAN": -2.95, "PBEsol": -2.51, "RPBE": -2.73}, {"member": "Sc in place of Al", "note": "In r²SCAN, on the faces, the cell without the guest is magnetic, which may be an artefact. The clean Al3Sc parts more easily within itself, so this isn't where the joint would break, and its own atoms may also gain by staying on the other face.", "r²SCAN": -0.82, "PBEsol": -0.61, "RPBE": -0.59}, {"member": "Ti in place of Al", "note": "In r²SCAN, on the faces, the cell without the guest is magnetic, which may be an artefact. The clean Al3Sc parts more easily within itself, so this isn't where the joint would break, and its own atoms may also gain by staying on the other face.", "r²SCAN": -0.07, "PBEsol": 0.12, "RPBE": 0.07}, {"member": "Mn in place of Al", "note": "In r²SCAN, on the faces, the cell without the guest is magnetic, which may be an artefact. The clean Al3Sc parts more easily within itself, so this isn't where the joint would break, and its own atoms may also gain by staying on the other face.", "r²SCAN": -0.06, "PBEsol": -0.07, "RPBE": -0.03}, {"member": "Cu in place of Al", "note": "In r²SCAN, on the faces, the cell without the guest is magnetic, which may be an artefact. The clean Al3Sc parts more easily within itself, so this isn't where the joint would break, and its own atoms may also gain by staying on the other face.", "r²SCAN": 0.18, "PBEsol": 0.17, "RPBE": 0.18}, {"member": "W in place of Al", "note": "In r²SCAN, on the faces, the cell without the guest is magnetic, which may be an artefact. The clean Al3Sc parts more easily within itself, so this isn't where the joint would break, and its own atoms may also gain by staying on the other face.", "r²SCAN": 0.04, "PBEsol": 0.1, "RPBE": 0.08}], "agreement": {"margin": 0.05, "PBEsol against r²SCAN": {"on_each_member's_sign": {"agree": 7, "disagree": 1, "too_close_to_tell": 1}, "on_each_pair's_order": {"agree": 32, "disagree": 0, "too_close_to_tell": 4}, "mean_difference": 0.167, "mean_absolute_difference_as_percent_of_the_mean_size": 22.1, "mean_absolute_difference_in_changes_between_members_as_percent_of_their_mean_size": 18.3}, "RPBE against r²SCAN": {"on_each_member's_sign": {"agree": 6, "disagree": 1, "too_close_to_tell": 2}, "on_each_pair's_order": {"agree": 33, "disagree": 0, "too_close_to_tell": 3}, "mean_difference": 0.0956, "mean_absolute_difference_as_percent_of_the_mean_size": 12.3, "mean_absolute_difference_in_changes_between_members_as_percent_of_their_mean_size": 8.9}}}, {"quantity": "change in the ideal work of separation, in eV for each guest, when the interface is parted into two free faces, with the guest on the face of the other material", "methods_and_checks": ["r²SCAN relaxations, from a learned potential's search, with the other methods as single points on those structures, scaled to their own lattices. They're at 0 K, with one guest in a small periodic cell. A guest is kept to its named sort of site, in the bulk too, though it may prefer another. In our tests on 6 cases at interfaces, twice the area moved the lowest segregation energy by 0.04 eV on average (8% of the mean size, and at most 0.11 eV), and the change in the work of separation by 0.07 eV on average (8% of the mean size, and at most 0.18 eV). Harder searches on other potentials found a form over 0.05 eV lower, in the bulk or at the interface, in none of 20 random cases, and on the faces in 4 of 20. None of those tests had a compound wire or SiO2. This sort missed its lab check, of the sign of a guest's effect on adhesion. With the guest in the lowest form that counted on either face, r²SCAN (in some cases r²SCAN+rVV10) had the right sign in 12 of 13 cases where it lowers a measured adhesion, and in 6 of 11 where it raises one (3 of 11 before we found values on oxides' faces unsound, and stopped counting them). With the guest kept on the wire's face those were 9 of 13 and 9 of 11. Most of the measurements are loose, and a bare face can be far more reactive than a real one."], "members": [{"member": "Si in place of Al", "note": "In r²SCAN, on the faces, the cell without the guest is magnetic, which may be an artefact. The clean Al3Sc parts more easily within itself, so this isn't where the joint would break, and its own atoms may also gain by staying on the other face.", "r²SCAN": 0.34, "PBEsol": 0.72, "RPBE": 0.3}, {"member": "P in place of Al", "note": "In r²SCAN, on the faces, the cell without the guest is magnetic, which may be an artefact. The clean Al3Sc parts more easily within itself, so this isn't where the joint would break, and its own atoms may also gain by staying on the other face.", "r²SCAN": -1.38, "PBEsol": -0.93, "RPBE": -1.33}, {"member": "Sc in place of Al", "note": "In r²SCAN, on the faces, the cell without the guest is magnetic, which may be an artefact. The clean Al3Sc parts more easily within itself, so this isn't where the joint would break, and its own atoms may also gain by staying on the other face.", "r²SCAN": -0.58, "PBEsol": -0.21, "RPBE": -0.39}, {"member": "Ti in place of Al", "note": "In r²SCAN, on the faces, the cell without the guest is magnetic, which may be an artefact. The clean Al3Sc parts more easily within itself, so this isn't where the joint would break, and its own atoms may also gain by staying on the other face.", "r²SCAN": 0.23, "PBEsol": 0.92, "RPBE": 0.53}, {"member": "W in place of Al", "note": "In r²SCAN, on the faces, the cell without the guest is magnetic, which may be an artefact. The clean Al3Sc parts more easily within itself, so this isn't where the joint would break, and its own atoms may also gain by staying on the other face.", "r²SCAN": 1.71, "PBEsol": 2.19, "RPBE": 1.59}], "agreement": {"margin": 0.05, "all methods": {"on_each_member's_sign": {"agree": 5, "disagree": 0}, "on_each_pair's_order": {"agree": 9, "disagree": 1}}, "PBEsol against r²SCAN": {"on_each_member's_sign": {"agree": 5, "disagree": 0}, "on_each_pair's_order": {"agree": 9, "disagree": 1}, "mean_difference": 0.474, "mean_absolute_difference_as_percent_of_the_mean_size": 55.9, "mean_absolute_difference_in_changes_between_members_as_percent_of_their_mean_size": 10.4}, "RPBE against r²SCAN": {"on_each_member's_sign": {"agree": 5, "disagree": 0}, "on_each_pair's_order": {"agree": 9, "disagree": 1}, "mean_difference": 0.076, "mean_absolute_difference_as_percent_of_the_mean_size": 16.5, "mean_absolute_difference_in_changes_between_members_as_percent_of_their_mean_size": 15.1}}}]}